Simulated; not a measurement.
{"formula": "LaAgIn3", "space_group": "C2/m", "property": "relaxed structure and formation energy", "method": {"name": "r²SCAN", "program": "dft", "known_error": "On alloys and other crystals with few anions or none in our tests, it missed measured formation enthalpies by 0.05 eV per atom and volumes by 1.5% on average. Its competing phases and elements may have used any of our builds. Put on one zero, their energies agreed within 0.13 meV per atom in nine of ten, but about one magnetic run in fifty ended in another state."}, "notes": ["A learned potential took the relaxation's first steps, and DFT finished it. No distortion of lower symmetry was looked for, except any that an order of spins or orbitals brings, so the crystal may be unstable against one.", "The hull is built from a list of measured and predicted phases of these elements, in the same method. Most of those were relaxed by a learned potential and then loosely by DFT, which in a few left the potential's cell as it was.", "In our tests the cohesive energies of 22 transition metals missed by 0.4 eV per atom on average, and a compound carries its elements' errors in proportion.", "The states at the Fermi level are averaged over about 0.1 eV.", "A label such as In1 counts that element's sites, in the structure's order.", "The formation energy is relative to double hcp La, fcc Ag and tetragonal In.", "Our list of phases has no other structure of this formula, so none was compared."], "structure": {"cell": {"a": 14.843, "b": 4.877, "c": 7.319, "beta": 104.26}, "sites": [["La", "4i", 0.1284, 0, 0.4614], ["Ag", "4i", 0.4816, 0, 0.3025], ["In", "4i", 0.0807, 0, 0.9111], ["In", "4i", 0.2851, 0, 0.204], ["In", "4i", 0.3442, 0, 0.8264]], "relaxed_in": "r²SCAN", "before_relaxation": {"source": "a calculated one from the Alexandria database", "space_group": "C2/m", "cell": {"a": 15.037, "b": 4.932, "c": 7.273, "beta": 104.89}, "sites": [["La", "4i", 0.1276, 0, 0.4633], ["Ag", "4i", 0.4806, 0, 0.2998], ["In", "4i", 0.0798, 0, 0.9116], ["In", "4i", 0.2833, 0, 0.2064], ["In", "4i", 0.3447, 0, 0.8223]]}}, "values": {"formation_energy_eV_per_atom": -0.392, "energy_above_hull_meV_per_atom": 85, "cohesive_energy_eV_per_atom": 3.19, "band_gap_eV": 0.0, "states_at_fermi_level_per_eV_per_atom": 0.39, "unenhanced_sommerfeld_coefficient_mJ_per_K2_per_mol_of_atoms": 0.93, "density_g_per_cm3": 7.65, "volume_Å3_per_atom": 25.67, "magnetic_order": "none", "dimensions_of_bonding": 3, "is_polar": false, "nearest_neighbours_Å": {"Ag–Ag": 2.81, "Ag–In": 2.83, "La–Ag": 3.29}, "neighbours": {"La": "4 Ag (2 at 3.29 and 2 at 3.60 Å), 9 In at 3.31 to 3.91 Å and 1 La at 3.99 Å", "Ag": "1 Ag at 2.81 Å, 5 In (4 at 2.83 to 2.96 and 1 at 3.58 Å) and 4 La (2 at 3.29 and 2 at 3.60 Å)", "In1": "2 Ag at 2.92 Å, 6 In at 2.99 to 3.38 Å and 2 La at 3.53 and 3.59 Å", "In2": "1 Ag at 2.83 Å, 6 In at 3.08 to 3.38 Å and 3 La (1 at 3.33 and 2 at 3.47 Å)", "In3": "2 Ag at 2.96 and 3.58 Å, 5 In (2 at 3.08, 1 at 3.10 and 2 at 3.13 Å) and 3 La (2 at 3.31 and 1 at 3.63 Å)"}, "lowest_mixture_of_other_formulas": [{"formula": "La4AgIn12", "space_group": "Im-3m", "share_of_atoms": 0.85, "formation_energy_eV_per_atom": -0.562, "structure_is_from": "Alexandria"}, {"formula": "Ag", "share_of_atoms": 0.15}], "energy_above_that_mixture_meV_per_atom": 85}, "notes_on_the_results": {"notes": ["No lower state came from starting with parallel or opposed spins."]}, "run_times": {"relaxation_and_ground_state": ["The learned potential PET-MAD, first guess at the structure, which DFT may not use (10 atoms): 17 s on 4 vCPUs (AMD EPYC).", "r²SCAN single point, 2 runs (10 atoms): 16 s (128 k-points, light settings) and 24 s (48 k-points, spin-polarised) on 4 vCPUs (Intel Xeon).", "r²SCAN single point, 9 runs: from 5 s (10 atoms, 360 k-points) to 43 s (20 atoms, 64 k-points, spin-polarised, light settings) on 16 vCPUs, summing to 2.8 min.", "r²SCAN relaxation (10 atoms, 160 k-points, 8 steps): 28 s on 16 vCPUs (Intel Xeon).", "r²SCAN single point with band energies (10 atoms, 192 k-points, bands at 282 k-points): 16 s on 16 vCPUs (Intel Xeon).", "Together these used 60 vCPU-minutes."]}}